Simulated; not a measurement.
{"formula": "C11H15ClN4O2", "space_group": "P-1", "property": "spin–orbit splittings at the band edges", "method": {"name": "r²SCAN with spin–orbit coupling", "program": "dft", "known_error": "In our tests on 11 semiconductors with no atom heavier than tellurium, r²SCAN's split-off energies were typically 5% under the measured ones (in Carrier and Wei, arXiv:cond-mat/0403409), while its gaps are usually too narrow, and its spin splittings have had only one test against measurement (Sakano et al., arXiv:1205.3005)."}, "notes": ["The bands, and so the gap, were made self-consistent with spin–orbit coupling, with no atom moved.", "The crystal has an inversion, which with time reversal keeps every level twofold, so no band's spins are split.", "Coordinates of k are in the reciprocal axes of the conventional cell.", "The remaining notes are on the crystal's structure and ground state.", "In a crystal of molecules, the gap in r²SCAN+rVV10 was typically 35 to 45% narrower than by G₀W₀ in our tests."], "structure": {"cell": {"a": 5.029, "b": 9.362, "c": 12.948, "alpha": 73.23, "beta": 80.97, "gamma": 88.92}, "sites": [["C", "2i", 0.0133, 0.102, 0.2651], ["C", "2i", 0.0615, 0.9759, 0.35], ["C", "2i", 0.2527, 0.998, 0.4127], ["C", "2i", 0.2931, 0.7716, 0.1271], ["C", "2i", 0.3004, 0.2438, 0.3182], ["C", "2i", 0.2929, 0.6446, 0.2326], ["C", "2i", 0.3217, 0.4696, 0.863], ["C", "2i", 0.3289, 0.3441, 0.9679], ["C", "2i", 0.3989, 0.5029, 0.2068], ["C", "2i", 0.419, 0.6054, 0.6172], ["C", "2i", 0.4281, 0.2013, 0.9427], ["H", "2i", 0.0905, 0.6221, 0.28], ["H", "2i", 0.1303, 0.3263, 0.0186], ["H", "2i", 0.1498, 0.7443, 0.0795], ["H", "2i", 0.18, 0.4383, 0.8166], ["H", "2i", 0.2274, 0.6595, 0.6293], ["H", "2i", 0.222, 0.8732, 0.147], ["H", "2i", 0.2508, 0.573, 0.8798], ["H", "2i", 0.2607, 0.4666, 0.1617], ["H", "2i", 0.2871, 0.1637, 0.8988], ["H", "2i", 0.3082, 0.9042, 0.4766], ["H", "2i", 0.3805, 0.4872, 0.6299], ["H", "2i", 0.4194, 0.6789, 0.2831], ["H", "2i", 0.4331, 0.112, 0.0186], ["H", "2i", 0.4652, 0.3764, 0.0161], ["H", "2i", 0.4815, 0.3453, 0.4663], ["O", "2i", 0.0163, 0.7313, 0.4505], ["O", "2i", 0.2587, 0.1859, 0.6651], ["N", "2i", 0.0675, 0.1679, 0.6205], ["N", "2i", 0.1309, 0.2309, 0.2491], ["N", "2i", 0.3697, 0.1275, 0.3994], ["N", "2i", 0.408, 0.3781, 0.306], ["Cl", "2i", 0.1972, 0.9031, 0.8279]], "relaxed_in": "r²SCAN+rVV10", "starting_structure": "a measured one from the Crystallography Open Database"}, "values": {"r²SCAN_gap_without_the_coupling_eV": 2.3, "r²SCAN_gap_with_the_coupling_eV": 2.3, "valence_top_at": "near k = (−0.49, 0.49, 0.02)", "conduction_bottom_at": "zone-boundary point k = (0.5, 0.5, 0.5)", "valence_spin_splitting_meV": 0, "valence_spin_splitting_coefficient_α_eV_Å": 0, "conduction_spin_splitting_meV": 0, "conduction_spin_splitting_coefficient_α_eV_Å": 0}, "ground_state": {"method": "r²SCAN+rVV10", "program": "dft", "energy_above_hull_meV_per_atom": 313, "magnetic_order": "none"}, "notes_on_the_results": {"notes": ["Without the coupling, neither edge is a threefold level that lies clear of the other bands, so no split-off energy is given."]}, "run_times": {"this_property": ["r²SCAN single point, 2 runs (66 atoms): 10 s (20 k-points) and 32 s (84 k-points) on 16 vCPUs (Intel Xeon).", "r²SCAN single point with band energies, 2 runs (66 atoms, 20 k-points): 15 s (bands at 29 k-points) and 19 s (bands at 82 k-points) on 16 vCPUs (Intel Xeon).", "r²SCAN+SOC single point with band energies (66 atoms, 20 k-points, with a search for the band edges over many further k-points): 44 s on 16 vCPUs (Intel Xeon).", "Together these used 32 vCPU-minutes."]}}